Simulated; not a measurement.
{"formula": "CsPdF3", "space_group": "Pm-3m", "property": "magnetic ground state among collinear orders", "method": {"name": "r²SCAN", "program": "dft", "known_error": "On insulators without a U in our tests, it told rightly whether a magnet has a net moment or is an antiferromagnet in 124 of 135, missed measured ordered moments by 0.4 μB on average, and gave an order to 9 of 22 that really have none. Its competing phases and elements may have used any of our builds. Put on one zero, their energies agreed within 0.13 meV per atom in nine of ten, but about one magnetic run in fifty ended in another state."}, "notes": ["The moments are spins alone, and a site's is that within a sphere whose radius is about 0.4 of its atom's shortest bond."], "caution": "Some of these results are doubtful; see the notes after them.", "values": {"magnetic_order": "antiferromagnetic", "kind_of_order_is_decided_in_this_method": true, "net_moment_μB_per_formula_unit": 0.0, "site_moments_μB": {"Pd": [1.25, -1.25]}, "list_of_orders": [{"order": "the ground state's order (spins opposed in all of the Pd–Pd pairs at 4.40 Å)", "energy_meV_per_magnetic_atom": -349}, {"order": "spins opposed in 2/3 of the Pd–Pd pairs at 4.40 Å", "energy_meV_per_magnetic_atom": -244}, {"order": "spins opposed in 1/3 of the Pd–Pd pairs at 4.40 Å", "energy_meV_per_magnetic_atom": -127}, {"order": "parallel spins", "energy_meV_per_magnetic_atom": 0}]}, "structure": {"cell": {"a": 4.37}, "sites": [["Cs", "1a", 0, 0, 0], ["Pd", "1b", 0.5, 0.5, 0.5], ["F", "3c", 0, 0.5, 0.5]], "relaxed_in": "r²SCAN", "starting_structure": "a calculated one from the Open Quantum Materials Database"}, "ground_state": {"method": "r²SCAN", "program": "dft", "energy_above_hull_meV_per_atom": 0}, "notes_on_the_results": {"notes": ["By their coarse meshes of k-points, the list's energies can be several meV off.", "Spins are opposed in all of the Pd–Pd pairs at 4.37 Å and in none at 6.18 Å. The spins form alternating (111) layers, 2.5 Å apart. The pairs that F bridges at over 140° are Pd–F–Pd at 4.37 Å (180°), all opposed.", "This is the lowest state found from five collinear starts. The list's distances and energies, per Pd, are from rougher runs with fewer k-points, on the structure relaxed from parallel spins. With the two compared states relaxed and with the full k-points, this state lies 359 meV per Pd below parallel spins. The list leaves out the state without moments, which lies at +89. In the list, the states at −127 and 0 are metals.", "Without a U, the gap in r²SCAN of a compound with moments on an open d shell can be several times too narrow."]}}